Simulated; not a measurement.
{"formula": "CaBPO5", "space_group": "P3_121", "property": "surface energy and band edges", "of": {"face": "(0 1 -1 2)", "termination": "BO2, with O at 0.57 Å beneath it as cut"}, "method": {"name": "r²SCAN on a slab, with HSE06 for the band edges that are marked so", "program": "dft", "known_error": "In our tests on ten faces, ionisation energies were on average 0.4 eV off in HSE06 and 0.8 in r²SCAN, and up to 1.1 and 1.7 too low (MgO), and seven faces' affinities 0.3 and 0.4 eV off on average, and up to 0.9 and 1.2; the surface energy is untested."}, "notes": ["The band edges are the crystal's own, and leave out the face's states in the gap.", "The cut isn't flat, but goes round some atoms.", "The cut breaks 15.9 Ca–O (2.32 to 2.80 Å), 2.3 B–O (1.42 Å) and 2.3 P–O (1.58 Å) bonds per nm², for the two new faces together.", "The slab is bare and stoichiometric. A learned potential (PET-OMat) chose its cut and starting positions, from which r²SCAN relaxed it, with its middle held. A reconstruction may have been missed.", "The remaining notes are on the crystal's structure and ground state.", "The gap in r²SCAN is typically 20 to 30% too narrow, by our tests."], "caution": "Some of these results are doubtful; see the notes after them.", "values": {"surface_energy_J_per_m2": 0.94, "ionisation_energy_eV": 8.36, "electron_affinity_eV": 2.14, "ionisation_energy_hse06_eV": 9.25, "electron_affinity_hse06_eV": 1.87, "gap_at_face_eV": 5.16, "filled_surface_states_above_valence_top_eV": 0.68, "empty_surface_states_below_conduction_bottom_eV": 0.37, "tensile_surface_stress_averaged_over_directions_N_per_m": -0.1, "outer_atoms_move_out_from_slab_middle_A": {"B": -0.42, "O": -0.31}}, "structure": {"cell": {"a": 6.623, "c": 6.723}, "sites": [["Ca", "3a", 0.3982, 0, "1/3"], ["B", "3a", 0.8977, 0, "1/3"], ["P", "3b", 0.4186, 0, "5/6"], ["O", "3b", 0.9521, 0, "5/6"], ["O", "6c", 0.1368, 0.6033, 0.3193], ["O", "6c", 0.158, 0.3502, 0.0403]], "relaxed_in": "r²SCAN", "starting_structure": "a calculated one from the Materials Project", "slab": {"atoms": 144, "thickness_A": 17.4, "surface_cell": {"a": 6.62, "b": 13.3, "gamma": 90.0}}}, "ground_state": {"method": "r²SCAN", "program": "dft", "energy_above_hull_meV_per_atom": 0, "magnetic_order": "none"}, "notes_on_the_results": {"notes": ["Relaxing moves O atoms by up to 2.2 Å, so the values are of a face that has rearranged, and may no longer end as it was cut.", "The surface energy isn't converged with thickness: a thinner slab gives 1.07 J/m².", "Relaxed in a learned potential, the crystal itself gains a little by distorting, which may have lowered this surface energy by up to 0.07 J/m².", "The gap is wider than any in our tests, so the band edges may be off by more than in those.", "The surface stress isn't converged with thickness: a thinner slab gives 0.2 N/m."]}, "run_times": {"this_property": ["The learned potential PET-OMat, first guess at the structure, which DFT may not use (24 atoms): 8 s on 4 vCPUs (Intel Xeon).", "The learned potential PET-OMat, screening and relaxations of candidate slabs, 5 runs (at most 128 atoms): from 3.3 min (1 face) to 23 min (12 faces) on 16 vCPUs, summing to 40 min.", "r²SCAN relaxation in a fixed cell, 4 runs (cell with vacuum, 8 steps): from 26 s (48 atoms, 9 k-points) to 2.1 min (144 atoms, 6 k-points) on 16 vCPUs (AMD EPYC), summing to 4.6 min.", "r²SCAN single point, 14 runs: from 14 s (96 atoms, 2 k-points, cell with vacuum) to 18 min (192 atoms, 36 k-points, cell with vacuum) on 16 vCPUs (AMD EPYC), summing to 42 min.", "r²SCAN single point, 6 runs: from 16 s (24 atoms, 48 k-points) to 31 s (24 atoms, 72 k-points) on 4 vCPUs (AMD EPYC), summing to 2.5 min.", "r²SCAN single point with band energies, 2 runs (cell with vacuum): 71 s (72 atoms, 12 k-points, bands at 16 k-points) and 4.4 min (144 atoms, 8 k-points, bands at 14 k-points) on 16 vCPUs (AMD EPYC).", "r²SCAN single point with band energies, 2 runs (24 atoms, bands at 1 k-point): 10 s (3×3×3 k-mesh) and 10 s (36 k-points) on 4 vCPUs (AMD EPYC).", "HSE06 single point (24 atoms, 3×3×3 k-mesh): 14 s on 16 vCPUs (AMD EPYC).", "HSE06 single point, 2 runs (cell with vacuum): 6.3 min (48 atoms, 4 k-points) and 58 min (96 atoms, 2 k-points) on 16 vCPUs (AMD EPYC).", "Together these used 42 vCPU-hours.", "These runs were for 5 cuts of its faces together."]}}